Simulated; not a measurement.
{"formula": "La2PtZn3Al4", "space_group": "P-4m2", "property": "orbital make-up of the electronic states", "method": {"name": "r²SCAN, with Löwdin's projections of the states", "program": "our DFT code", "known_error": "In our tests on 61 crystals, our DFT code and VASP agreed within 0.05 eV on a centre and 1 point on a share nine times in ten, but another choice of orbitals often changes a share by 10 to 60% of itself, and typically moves a centre by 0.1 eV, or by 0.3 for an early metal's d and 0.7 for a metal's p."}, "notes": ["Our DFT code projects the states on free atoms' orbitals, made orthogonal by Löwdin's method, and our own script averages over energy, so counts and shares are approximate.", "A shell's centre is the mean energy of the middle 80% of its filled states, over all its element's atoms, and its marks are the means around their 10% and 90% points. Its count includes its share of the bonds, so a formally empty shell has one too.", "In our tests against measurement (in arXiv:1505.05245 and arXiv:2007.11150), r²SCAN put the d states of Zn and Cd 1.6 to 3.2 eV too high.", "Energies are from the Fermi level, and states are counted down to −12 eV, or −17 for La 5d, Zn 3d and Al 3p. A shell may have gaps between its marks, so its centre is a mean and needn't be a level. Weight in a distant band can pull a mark far out, and the centre too.", "Densities of states are of both spins, and are converged to about 5%, except beside narrow peaks and in dips. Those at the Fermi level are averaged over about 0.1 eV, so beside a steep edge they take in its tail.", "The rest of the states lies in shells that aren't named, such as most elements' outer s, or in no orbital, as between the atoms. Most metals' empty p shells aren't projected on, so their neighbours' counts and shares take in part of that weight.", "The d shell of La is wide enough to take in part of the neighbours' states, so its weight in the filled states and at the Fermi level can be too high.", "The f shell of La is empty in the free atom, so its count is mixed in from other states, and its weight in the filled states and at the Fermi level depends much on the projection.", "These states are calculated without spin–orbit coupling, which would split Pt 5d."], "structure": {"cell": {"a": 4.312, "c": 10.65}, "sites": [["La", "2g", 0, 0.5, 0.2459], ["Pt", "1a", 0, 0, 0], ["Zn", "1b", 0.5, 0.5, 0], ["Zn", "2g", 0, 0.5, 0.6373], ["Al", "1c", 0.5, 0.5, 0.5], ["Al", "1d", 0, 0, 0.5], ["Al", "2g", 0, 0.5, 0.877]], "relaxed_in": "r²SCAN", "starting_structure": "a calculated one from the Alexandria database"}, "values": {"filled_shells": {"La 5d": {"electrons_per_atom": 2.4, "centre_eV": -2.1, "lower_mark_eV": -6.2, "upper_mark_eV": -0.3}, "La 4f": {"electrons_per_atom": 0.1, "centre_eV": -1.66, "lower_mark_eV": -4.8, "upper_mark_eV": -0.2}, "Pt 5d": {"electrons_per_atom": 9.1, "centre_eV": -3.57, "lower_mark_eV": -4.9, "upper_mark_eV": -1.9}, "Zn 3d": {"electrons_per_atom": 9.9, "centre_eV": -7.55, "lower_mark_eV": -7.8, "upper_mark_eV": -7.3}, "Al 3p": {"electrons_per_atom": 2.6, "centre_eV": -2.8, "lower_mark_eV": -7.1, "upper_mark_eV": -0.5}}, "states_at_the_fermi_level_per_eV_per_atom": 0.4, "mean_states_per_eV_per_atom_in_ranges_from_the_fermi_level": {"−1.5 to 0 eV": 0.53, "−0.3 to 0 eV": 0.46, "0 to 0.3 eV": 0.37, "0 to 1.5 eV": 0.31}, "shares_at_the_fermi_level_percent": {"La 5d": 39, "Al 3p": 33, "Pt 5d": 7, "La 4f": 4, "Zn 3d": 1, "the rest": 16}, "states_at_the_fermi_level_per_eV_per_atom_of_its_element": {"La 5d": 0.79, "La 4f": 0.077, "Pt 5d": 0.29, "Zn 3d": 0.014, "Al 3p": 0.33}}, "ground_state": {"method": "r²SCAN", "program": "our DFT code", "energy_above_hull_meV_per_atom": 48, "magnetic_order": "none"}, "notes_on_the_results": {"notes": ["Within 1.5 eV of the Fermi level the density of states, per eV and atom and averaged over about 0.1 eV, is highest (0.68) at −0.45 eV. It stays above half of that from −2.23 to +0.42 eV, which reaches beyond those 1.5 eV. Within 1.5 eV of the Fermi level it is lowest (0.16) at +1.20 eV."]}, "run_times": {"this_property": ["Our DFT code, r²SCAN single point with density of states (10 atoms, 256 k-points, 1,575-point k-mesh for the density of states): 22 s on 16 vCPUs (AMD EPYC)."]}}